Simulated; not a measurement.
{"formula": "Hf3Zr3MnTe2", "space_group": "P-62m", "property": "electric field gradients and quadrupole couplings", "method": {"name": "r²SCAN", "program": "dft", "known_error": "In our tests on 74 crystals, none a known magnet or with a U, 83 quadrupole couplings lay typically 10% from the measured ones, but small ones can be far off, and in four salts with nearly degenerate d orbitals Fe's Mössbauer splittings were mostly 1.6 to 3 times too large."}, "notes": ["Spin–orbit coupling is left out, which can move the gradients at and beside Hf and Te. In our tests it moved some heavy elements' by next to nothing, and Bi's in Bi₂Se₃ by over half.", "The gradients are those of the magnetic state, whose order, uneven filling of the orbitals or slight distortion can give a site a gradient or an asymmetry that the structure's symmetry forbids.", "The remaining notes are on the crystal's structure and ground state.", "r²SCAN can give a metal moments that are too large, or that the real one lacks, and can choose the wrong order."], "caution": "Some of these results are doubtful; see the notes after them.", "values": {"sites": null}, "structure": {"cell": {"a": 7.686, "c": 3.724}, "sites": [["Hf", "3f", 0.2379, 0, 0], ["Zr", "3g", 0.5925, 0, 0.5], ["Mn", "1b", 0, 0, 0.5], ["Te", "2c", "1/3", "2/3", 0]], "relaxed_in": "r²SCAN", "starting_structure": "a calculated one from the Open Quantum Materials Database"}, "ground_state": {"method": "r²SCAN", "program": "dft", "energy_above_hull_meV_per_atom": 5, "magnetic_order": "ferromagnetic"}, "notes_on_the_results": {"notes": ["The gradients are for atoms at rest. Vzz is the tensor's principal value of largest size, in 10²¹ V/m², and η its asymmetry. C_Q is the size of eQVzz/h, for ⁵⁵Mn, which has spin 5/2 and Q = +330 mb (Stone, IAEA, INDC(NDS)-0833, 2021). None is given as a value, since a gradient at Mn didn't settle.", "The gradient at Mn didn't settle, since its Vzz of about −0.22 changes by 0.14 on a coarser mesh of k-points.", "Vzz at other sites: Hf −6.97, Zr −8.90, Te −6.82.", "At another element's site that isn't called unsure, a coarser mesh of k-points may change the gradient by up to a quarter, or by 0.04 × 10²¹ V/m² where it is small."]}, "run_times": {"this_property": ["r²SCAN single point with electric field gradients, 2 runs (9 atoms, spin-polarised): 96 s (1,377 k-points) and 2.5 min (2,662 k-points) on 16 vCPUs."]}}